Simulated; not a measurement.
{"subject": "Diffusion of one Au adatom on W(211)", "series": ["Adatoms on W(211), in which the adatom changes", "Au adatoms on metals' bcc (211) faces, in which the substrate's metal changes"], "substrate": "The cell has W₈₄ and one adatom, in 10.93 × 13.38 Å at 90°, and is 23.1 Å high. It was cut from the bcc crystal (a = 3.154 Å in PBEsol), with close-packed rows along x, and its lowest 36 atoms are held. The clean slab was relaxed in each semilocal method, also from one random shake, which found nothing lower by over 0.02 eV. No other reconstruction was tried, whatever the real face does.", "method": {"PBEsol": "Plane-wave PAW in the DFT code, with a cutoff of 420 eV (the middle of a smooth one), 3 × 3 k-points centred on Γ, Gaussian smearing of 0.15 eV extrapolated to zero, and a dipole correction. Sites and saddles were run without spin, unless a test of each found a lower magnetic state. Each site and saddle is converged to 0.03 eV/Å on DFT's own forces, and each saddle's DFT curvature along its path is negative or nearly zero, unless a doubt says otherwise. Forces had an SCF tolerance of 1e-6 eV an atom, which is looser than the default. Each energy had the default, and the program's search for lower electronic states. In a magnetic slab that search keeps the order of the slab's moments.", "r²SCAN+rVV10": "Converged in the same way at its own lattice constant (+0.2%), with a cutoff of 450 eV. Its points began at PBEsol's, and it had no search of its own for other sites or paths.", "RPBE": "Converged in the same way at its own lattice constant (+1.4%), with a cutoff of 420 eV. Its points began at PBEsol's, and it had no search of its own for other sites or paths.", "search": "The learned potential PET-MAD-S v1.6.0, corrected to this case's 21 PBEsol points, proposed the structures. From 9 unlike places it found 2 sites and traced 5 paths between sites, and 4 exchanges with one surface atom, of which DFT followed the lowest if it came within about 0.6 eV of the hops. Every energy here is DFT's, but which sites a saddle joins, and the stability of each point in other directions, rest on that corrected potential. An exchange that DFT didn't follow can still end far below the adatom's lowest site.", "left_out": "The energies have no zero-point or thermal part, and no spin–orbit coupling. The cell is neutral, and the surface has no defects but those named."}, "known_errors": ["Against 87 measured barriers on flat faces, mostly of metals, r²SCAN+rVV10's median error is 26% (0.08 eV), more often too high than too low, which misses our mark of 20%. Between cases that share an adatom or a substrate and differ by over 0.1 eV, it has the right order in 169 of 186 pairs, with a mean error of 47% of the mean difference. The measurements have errors too, and those of different laboratories sometimes differ severalfold. On the 67 that all three have, the median errors are 25% in r²SCAN+rVV10, 26% in PBEsol and 19% in RPBE.", "Against 26 measured adsorption energies of metal atoms, nearly all on metals, r²SCAN+rVV10's median error is 26% (0.53 eV; always guessing the measured median gives 15%), and it binds too strongly in 21. That misses our mark of 10%.", "A harder search from other starts, begun on another potential, was made for 24 random cases of this sort. It changed none of 31 barriers by over 0.03 eV, and 2 more had a value in only one of the searches. Rearranged structures are only met by chance, and it met one over 0.1 eV below the usual search's lowest in 1 of those cases. In one its lowest site was 1.6 eV (20%) higher.", "In 15 random cases on flat metals, two more layers with a finer k-mesh and more vacuum changed barriers by a mean of 0.01 eV (2% of their mean size) and at most 0.03 eV, and adsorption energies by a mean of 0.04 eV (1% or less of their mean size) and at most 0.14 eV. In 1 case the larger cell gave no barrier. In one more the two cells' lowest sites were unlike structures, 2.8 eV apart.", "In 11 random cases on flat metals, a wider cell changed barriers by a mean of 0.01 eV (3% of their mean size) and at most 0.07 eV, and adsorption energies by a mean of 0.04 eV (1% of their mean size) and at most 0.11 eV. In one more the two cells' lowest sites were unlike structures, 1.1 eV apart."], "meanings": "An adsorption energy is from the clean slab and the free atom, and is negative where the atom binds. A barrier for hopping is the highest saddle on the lowest route that was found from the adatom's lowest site to a copy of it, less that site's energy. A structure counts as rearranged, and not as a site, if an atom of the slab has left its place, or if the adatom lies over 2 Å below where it would touch the slab from above (by covalent radii).", "doubts": ["Some of these results are doubtful; see the notes after them."], "energies_eV": {"barrier for hopping, in the easiest direction": {"PBEsol": 0.31, "r²SCAN+rVV10": 0.31, "RPBE": 0.253}, "barrier for hopping, in any other direction": {"PBEsol": 0.557, "r²SCAN+rVV10": 0.46, "RPBE": 0.253}, "adsorption energy": {"PBEsol": -4.517, "r²SCAN+rVV10": -4.538, "RPBE": -3.395}}, "agreement_between_methods": ["The barrier for hopping spans 0.057 eV among these 3 methods, or 20% of their mean size.", "The adsorption energy spans 1.143 eV among these 3 methods, or 28% of their mean size.", "They agree on the sign of each energy that more than one of them gives."], "rates_per_second": {"about": "At 25, 100, 250 and 400 °C, for crossing one copy of that saddle from the site that its barrier counts from, by transition-state theory with no tunnelling or recrossing. Every method takes PBEsol's prefactors, which treat the adatom alone, on a held slab, as a quantum harmonic oscillator. The prefactors haven't been checked against measurements, and an error of 0.1 eV in a barrier changes a rate 49-fold at 25 °C and 5.6-fold at 400 °C.", "hopping, in the easiest direction": {"prefactor": "6.5e11, 6.5e11, 6.5e11, 6.5e11 (from vibrations of 1.0, 1.5 and 3.4 THz at the site, and 2.5 and 3.3 THz across the saddle)", "PBEsol": "3.7e6, 4.2e7, 6.7e8, 3.1e9", "r²SCAN+rVV10": "3.7e6, 4.2e7, 6.7e8, 3.1e9", "RPBE": "3.4e7, 2.5e8, 2.4e9, 8.3e9", "fastest_over_slowest": "9.2, 5.9, 3.5, 2.7"}, "hopping, in any other direction": {"prefactor": "7.4e11, 7.4e11, 7.4e11, 7.4e11 (from vibrations of 1.0, 1.5 and 3.4 THz at the site, and 1.9 and 3.7 THz across the saddle)", "PBEsol": "2.8e2, 2.2e4, 3.2e6, 5.0e7", "r²SCAN+rVV10": "1.2e4, 4.5e5, 2.7e7, 2.7e8", "RPBE": "3.9e7, 2.8e8, 2.7e9, 9.5e9", "fastest_over_slowest": "1.4e5, 1.3e4, 8.5e2, 1.9e2"}}, "routes_in_PBEsol": {"barrier for hopping, in the easiest direction": "The route runs along the close-packed rows. On the corrected potential the route has 1 move, of 2.7 Å, and advances by (-2.7, 0.0) Å.", "barrier for hopping, in any other direction": "The route runs across the close-packed rows. On the corrected potential the route has 3 moves, of 2.0, 0.9 and 2.0 Å, and advances by (0.0, -4.5) Å."}, "sites_and_saddles_in_PBEsol": {"lowest site": {"nearest_neighbours_A": "1 W at 2.64, 1 W at 2.85, 1 W at 2.86, 2 W at 3.02", "height_over_the_clean_slab's_outermost_atom_A": 1.39, "most_displaced_atom_of_the_slab": "W, by 0.09 Å", "adatom's_Bader_charge_e": -0.65, "adatom's_Hirshfeld_moment_muB": 0.0, "change_in_the_work_function_eV": 0.09, "atoms_around_the_adatom_A": "Au 0.00 0.00 0.00; W 0.63 0.00 -2.56; W -1.15 2.23 -1.36; W -1.15 -2.23 -1.37; W 1.58 2.19 -1.36; W 1.58 -2.19 -1.36; W -2.14 0.00 -2.48; W 3.35 0.00 -2.51"}, "saddle of the hop in the easiest direction": {"energy_over_the_lowest_site_eV": 0.31, "nearest_neighbours_A": "2 W at 2.70, 1 W at 2.73, 1 W at 3.17", "height_over_the_clean_slab's_outermost_atom_A": 1.46, "most_displaced_atom_of_the_slab": "W, by 0.03 Å", "adatom's_Bader_charge_e": -0.58, "adatom's_Hirshfeld_moment_muB": 0.0, "change_in_the_work_function_eV": 0.07, "adatom's_rough_share_of_the_motion_along_the_path": 0.98, "atoms_around_the_adatom_A": "Au 0.00 0.00 0.00; W 0.10 -2.26 -1.46; W 0.10 2.26 -1.46; W -0.93 0.00 -2.57; W 1.84 0.00 -2.57; W -2.63 2.23 -1.44; W -2.63 -2.23 -1.44; W 2.81 -2.23 -1.46; W 2.81 2.23 -1.46"}, "saddle of the hop in another direction": {"energy_over_the_lowest_site_eV": 0.557, "nearest_neighbours_A": "1 W at 2.61, 1 W at 2.62", "height_over_the_clean_slab's_outermost_atom_A": 2.19, "most_displaced_atom_of_the_slab": "W, by 0.05 Å", "adatom's_Bader_charge_e": -0.5, "adatom's_Hirshfeld_moment_muB": 0.0, "change_in_the_work_function_eV": -0.02, "adatom's_rough_share_of_the_motion_along_the_path": 1.0, "atoms_around_the_adatom_A": "Au 0.00 0.00 0.00; W 1.38 0.57 -2.14; W -1.39 0.56 -2.14; W 0.37 -1.66 -3.29; W 0.37 2.78 -3.29; W -2.36 -1.67 -3.28"}}, "clean_surface": {"work_function_eV": {"PBEsol": 4.35, "r²SCAN+rVV10": 4.4, "RPBE": 4.12}, "top_layer's_d_band_centre_from_the_Fermi_level_eV": {"PBEsol": {"W": -0.02}}, "largest_Hirshfeld_moment_of_an_atom_muB": {"PBEsol": 0.0, "r²SCAN+rVV10": 0.44, "RPBE": 0.0}}, "free_atom": {"moment_muB": {"PBEsol": 1.0, "r²SCAN+rVV10": 1.0, "RPBE": 1.0}}, "notes_on_the_results": {"doubts": ["For the lowest site, saddle of the hop in the easiest direction, saddle of the hop in another direction and clean slab, the program warned in r²SCAN+rVV10 that it couldn't confirm the electronic state as the lowest.", "The clean slab is magnetic in r²SCAN+rVV10 (up to 0.44 μB on an atom), but not in PBEsol and RPBE. That magnetism may be an error of the functional, which its values then carry."]}, "run_times": ["r²SCAN+rVV10 relaxation of a bulk metal in the DFT code (1 atoms): 9 s on 8 vCPUs (AMD EPYC).", "r²SCAN+rVV10 relaxation of a clean slab (84 atoms): 4,214 s on 16 vCPUs (AMD EPYC).", "PBEsol relaxation of a bulk metal in the DFT code (1 atoms): 8 s on 8 vCPUs (AMD EPYC).", "PBEsol relaxation of a clean slab, 2 runs (84 atoms): 179 to 301 s each on 16 vCPUs (AMD EPYC).", "search for sites and paths on the learned potential PET-MAD-S v1.6.0 (85 atoms): 317 s on 8 vCPUs (AMD EPYC).", "PBEsol single points that steer the search in the DFT code, 2 runs (85 atoms): 22 to 29 s each on one H100.", "search for sites and paths on the learned potential PET-MAD-S v1.6.0, corrected to the DFT points so far, 3 runs (85 atoms): 113 to 280 s each on 8 vCPUs (AMD EPYC, Intel Xeon).", "PBEsol points that settle a minimum, and its search for lower states, in the DFT code, 2 runs (85 atoms): 36 to 37 s each on one H100.", "PBEsol points that settle a saddle, and its search for lower states, in the DFT code, 3 runs (85 atoms): 41 to 56 s each on one H100.", "PBEsol single point of a clean slab, with the search for lower states, in the DFT code (84 atoms): 324 s on 16 vCPUs (AMD EPYC).", "PBEsol states of a free atom in the DFT code (1 atoms): 10 s on 8 vCPUs (AMD EPYC).", "PBEsol single points for the adatom's vibrations in the DFT code, 3 runs (85 atoms): 23 to 26 s each on one H100.", "r²SCAN+rVV10 single point of a clean slab, with the search for lower states, in the DFT code (84 atoms): 3,521 s on 16 vCPUs (AMD EPYC).", "r²SCAN+rVV10 states of a free atom in the DFT code (1 atoms): 21 s on 8 vCPUs (AMD EPYC).", "r²SCAN+rVV10 points that settle a minimum, and its search for lower states, in the DFT code (85 atoms): 147 s on one H100.", "r²SCAN+rVV10 points that settle a saddle, and its search for lower states, in the DFT code, 3 runs (85 atoms): 138 to 194 s each on one H100.", "RPBE relaxation of a bulk metal in the DFT code (1 atoms): 7 s on 8 vCPUs (AMD EPYC).", "RPBE relaxation of a clean slab, 2 runs (84 atoms): 270 to 388 s each on 16 vCPUs (AMD EPYC).", "RPBE single point of a clean slab, with the search for lower states, in the DFT code (84 atoms): 469 s on 16 vCPUs (AMD EPYC).", "RPBE states of a free atom in the DFT code (1 atoms): 9 s on 8 vCPUs (AMD EPYC).", "RPBE points that settle a minimum, and its search for lower states, in the DFT code (85 atoms): 42 s on one H100.", "RPBE points that settle a saddle, and its search for lower states, in the DFT code, 3 runs (85 atoms): 45 to 47 s each on one H100."]}